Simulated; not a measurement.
{"formula": "In4Sn3O12", "space_group": "P1", "property": "point defect", "of": {"defect": "Sn vacancy", "site": ["Sn", "1a", 0.2558, 0.0831, 0.5444]}, "method": {"name": "HSE06 supercell at one k-point, with the atoms held where r²SCAN left them after a search in PBEsol, and corrected for its size", "program": "VASP 6.6.1, with our DFT code for the band gap and the permittivities, and pydefect 0.10.1 for the correction", "known_error": "This sort of defect wasn't checked systematically, but donors' levels deeper than 0.1 eV were 0.3 eV from measured ones on average, and anion vacancies' 0.5 eV; it binds localised holes less deeply than our study in r²SCAN, by up to 2 eV in the widest gaps."}, "notes": ["At a charge of −2 or above, the vacancy's holes can bond the anions around it in many ways. So further starting structures brought those anions together, or moved one towards the empty site. The most promising new structures, if any, were also relaxed in r²SCAN, and count where it finds them clearly lower. A still lower one isn't ruled out.", "Each charge's spin was chosen at a k-point that splits degenerate levels, and in PBEsol unless another came close there, so a higher one may be the true one. Only the nearest neighbours are listed, so longer bonds may be left out.", "The remaining notes are on the crystal's structure and ground state.", "The gap of an oxide of Zn, Cd, In or tetravalent Sn in r²SCAN is often half the real one."], "caution": "Some of these results are doubtful; see the notes after them.", "values": {"host_band_gap_eV": 2.75, "stable_charges": null, "transition_levels": [{"charges": "+4/+2", "above_valence_band_eV": 0.77, "below_conduction_band_eV": 1.98}, {"charges": "+2/+1", "above_valence_band_eV": 0.94, "below_conduction_band_eV": 1.8}, {"charges": "+1/0", "above_valence_band_eV": 1.57, "below_conduction_band_eV": 1.17}, {"charges": "0/-4", "above_valence_band_eV": null, "below_conduction_band_eV": null}]}, "structure": {"cell": {"a": 6.184, "b": 6.242, "c": 6.273, "alpha": 99.47, "beta": 99.46, "gamma": 99.46}, "sites": [["In", "1a", 0, 0, 0], ["In", "1a", 0.0924, 0.5525, 0.2547], ["In", "1a", 0.5343, 0.2897, 0.18], ["In", "1a", 0.7058, 0.8153, 0.4666], ["Sn", "1a", 0.2558, 0.0831, 0.5444], ["Sn", "1a", 0.3968, 0.6902, 0.8627], ["Sn", "1a", 0.7922, 0.3746, 0.7243], ["O", "1a", 0.0781, 0.5859, 0.9063], ["O", "1a", 0.2159, 0.2647, 0.294], ["O", "1a", 0.3022, 0.7595, 0.5544], ["O", "1a", 0.3403, 0.0032, 0.9568], ["O", "1a", 0.4521, 0.373, 0.7511], ["O", "1a", 0.478, 0.6252, 0.1739], ["O", "1a", 0.574, 0.105, 0.4609], ["O", "1a", 0.7147, 0.7684, 0.8058], ["O", "1a", 0.8106, 0.2736, 0.0248], ["O", "1a", 0.8144, 0.4975, 0.4479], ["O", "1a", 0.9856, 0.1179, 0.6822], ["O", "1a", 0.9841, 0.8667, 0.2874]], "relaxed_in": "r²SCAN", "starting_structure": "a calculated one from the Materials Project"}, "ground_state": {"method": "r²SCAN", "program": "our DFT code", "energy_above_hull_meV_per_atom": 40, "magnetic_order": "none"}, "notes_on_the_results": {"notes": ["Charges from +4 to −4 were calculated, in a supercell of 76 atoms whose images lie 9.5 Å apart. There, at one mean-value k-point, away from Γ, VASP relaxed 91 defect structures with PBEsol, and then, with r²SCAN, the best at each charge that the defect held. A relaxation stops, often at its first step in the second functional, once it is predicted to gain under 4 meV more in the first or 8 meV in the second, and that gain is counted. One that runs out of steps may have up to 50 meV left. The size correction (after Kumagai and Oba) uses a static permittivity of 15.9 to 19.7 by axis. Of three sites it is on the one that is lowest at a charge of −4, by 0.23 and 1.33 eV in PBEsol. Its other charges were started only there, and on another site its levels may differ.", "VASP then ran HSE06 on ten of the defect's structures and on the perfect cell, with the atoms held. Those are the states that were stable in r²SCAN or might become so, and the hybrid hasn't tested any other charge. The valence-band top is the perfect cell's highest level, moved by r²SCAN's step from its k-point to the true top, and the gap of 2.7 eV is HSE06's by our DFT code. These values leave out spin–orbit coupling, which hardly changes the ground state's gap.", "A hybrid can put a charge's structures and spins in another order than r²SCAN does, and tends to favour bonds between anions. So any other one that r²SCAN had relaxed was to be repeated too, if by r²SCAN's differences of energy it would come within 0.2 eV of being stable in HSE06, or within 0.8 eV where it has more such bonds than r²SCAN's choice. That added three runs, at a charge of +4, +2 and 0. For the charge of +4, a state with one more such bond and two unpaired electrons lies 0.40 eV below the first one that HSE06 ran, and takes its place. r²SCAN had put it 0.05 eV above its own choice.", "The level (+4/+2) lies 0.77 eV above the valence-band top and 1.98 eV below the conduction-band bottom. It takes more than one electron at once (negative U), and there the charge +3 lies 0.25 eV higher. (+2/+1) lies 0.94 eV above the valence-band top and 1.80 eV below the conduction-band bottom. (+1/0) lies 1.57 eV above the valence-band top and 1.17 eV below the conduction-band bottom.", "At a charge of −4, its 6 nearest O (at first 2.03 to 2.21 Å away) move about 0.3 Å outwards. At a charge of 0, one O atom nearby moves 2.0 Å, into the empty site, and then has 2 O at 1.45 Å. At a charge of +1, with one unpaired electron and 75% of the atoms' spin on two O, one O atom nearby moves 1.7 Å towards the site, and then has 2 O at 1.35 to 1.40 Å. At a charge of +2, one O atom nearby moves 1.3 Å towards the site, and then has 2 O at 1.46 Å, while one other O atom moves 1.2 Å, and 4 atoms have between them formed 3 O–O bonds of 1.42 to 1.47 Å. At a charge of +4, with two unpaired electrons and 93% of the atoms' spin on five O, one O atom nearby moves 1.5 Å towards the site, and then has 2 O at 1.36 Å, while 2 other O atoms move 1.0 to 1.4 Å, and 5 atoms have between them formed 3 O–O bonds of 1.36 Å.", "At a charge of −1, HSE06 leaves a force of 2.1 eV/Å, net of any in the perfect cell, on an atom of a localised state that misses being stable by 0.08 eV, so that state might gain up to some tenths of an eV by relaxing. With self-interaction taken out, the study in r²SCAN traps a hole 2.17 eV from the valence-band top, at a charge of −3. Methods can differ by half an eV or more on such a carrier, even on one structure.", "The study in r²SCAN has these doubts, which the hybrid hasn't tested. With the Fermi level at the conduction-band bottom, In on Sn's site and a distant vacancy of In together may cost less, so there this vacancy may turn into such a pair.", "In the study in r²SCAN, the last hole at a charge of +2 is bound hardly more deeply, if at all, than one that traps itself in the perfect crystal, which gains 0.64 eV with its self-interaction avoided. So it may belong or pass to the host, and that charge may not be stable. HSE06 often makes so wide a gap too narrow, by a few tenths of an eV or, in the widest, by over 2 eV, so levels may lie further from one edge or both than is given, and one just inside the true gap may be missed.", "The charge +2 is stable by only 0.11 eV, which is within this method's error, so it may not be stable at all.", "Another form of this crystal is 1 meV per atom lower, so this one may be unstable to a distortion that this supercell can't hold.", "Separate calculations, on this crystal or similar ones, suggest that, at a charge of −1, −2, −3 or −4, the vacancy may have a lower structure than this search found, in which an atom of another element has left its own site for the empty one. So the values that this is estimated to change most aren't given, and others may be off by some tenths of an eV. The other values and notes are for the structures that were found, which may persist behind a barrier that wasn't calculated."]}, "run_times": {"this_property": ["Our DFT code, r²SCAN single point (19 atoms, 48 k-points): 17 s on 4 vCPUs (AMD EPYC).", "Our DFT code, HSE06 single point with band energies (19 atoms, 48 k-points, bands at 1 k-point): 2.6 min on 16 vCPUs (AMD EPYC).", "Our DFT code, r²SCAN single point with band energies (19 atoms, 100 k-points, bands at 4 k-points): 13 s on 16 vCPUs (AMD EPYC).", "Our DFT code, r²SCAN DFPT Γ-point phonons, permittivity and Born charges with their ground state (19 atoms, 75 k-points, further k-points of its own for the field's response): 5.1 min on 16 vCPUs (AMD EPYC).", "pydefect, finite-size charge corrections, 106 runs: 1 to 8 s each on 4 vCPUs, summing to 4.7 min.", "Its runs, timed or not, include those on the perfect crystal, and the semilocal search for the defect's structures."]}}